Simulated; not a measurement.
{"formula": "Hg7InS6Cl5", "space_group": "P-1", "property": "an insulator's quasiparticle gap, as photoemission measures it", "method": {"name": "G₀W₀, starting from the crystal as relaxed in r²SCAN+rVV10", "program": "dft", "settings": {"start": "HSE06"}, "as_run": ["G₀W₀ from HSE06, by the DFT code, on the structure that r²SCAN+rVV10 relaxed in the DFT code, with the screening's full dependence on frequency and without spin–orbit coupling or phonons."], "by_quantity": ["band gap, least direct gap: G₀W₀ from HSE06"], "in_general": "One step of many-body perturbation theory corrects a starting functional's band edges for screened exchange and correlation. Excitons, phonons and spin–orbit coupling, which usually lower absorption edges, are left out. Started from r²SCAN it averaged 0.1 eV above 24 simple solids' measured gaps, and started from HSE06 0.3, scattering by 0.2. From r²SCAN, shallow filled d levels left gaps too narrow, by 1.4 eV in CuCl and 0.5 in ZnO, probably partly because our basis is incomplete. The DFT code calculates the quasiparticle levels. Our own scripts extrapolate them in plane waves and k-points, interpolate the corrections onto the crystal's denser bands, and for heavy atoms may estimate spin–orbit coupling from its effect in r²SCAN."}, "notes": ["G₀W₀ from HSE06, by the DFT code, on the structure that r²SCAN+rVV10 relaxed in the DFT code, with the screening's full dependence on frequency and without spin–orbit coupling or phonons."], "values": {"band_gap_by_G₀W₀_from_HSE06_in_eV": 3.05, "least_direct_gap_by_G₀W₀_from_HSE06_in_eV": 3.07, "excess_of_the_least_direct_gap_over_the_band_gap_by_G₀W₀_from_HSE06_in_eV": 0.02}, "structure": {"cell": {"a": 7.41, "b": 10.382, "c": 13.747, "alpha": 108.74, "beta": 104.99, "gamma": 93.9}, "sites": [["Hg", "1a", 0, 0, 0], ["Hg", "1h", 0.5, 0.5, 0.5], ["Hg", "2i", 0.0277, 0.3893, 0.663], ["Hg", "2i", 0.2147, 0.368, 0.9444], ["Hg", "2i", 0.2887, 0.1239, 0.5617], ["Hg", "2i", 0.3125, 0.7139, 0.9404], ["Hg", "2i", 0.3703, 0.9571, 0.23], ["Hg", "2i", 0.3762, 0.4589, 0.2306], ["In", "2i", 0.1185, 0.8624, 0.6763], ["S", "2i", 0.0432, 0.4995, 0.8512], ["S", "2i", 0.1292, 0.2899, 0.5064], ["S", "2i", 0.1307, 0.8324, 0.0657], ["S", "2i", 0.3609, 0.6249, 0.3924], ["S", "2i", 0.3672, 0.2696, 0.0732], ["S", "2i", 0.396, 0.9311, 0.6015], ["Cl", "2i", 0.0261, 0.9215, 0.3282], ["Cl", "2i", 0.1372, 0.2059, 0.2489], ["Cl", "2i", 0.2611, 0.6454, 0.6687], ["Cl", "2i", 0.3226, 0.9748, 0.8674], ["Cl", "2i", 0.4829, 0.3191, 0.8301]], "relaxed_in": "r²SCAN+rVV10", "starting_structure": "a measured one from the Crystallography Open Database"}, "notes_on_the_results": {"notes": ["Band gap by G₀W₀: 3.05 eV, indirect, from the zone-boundary point k = (0, 0.5, −0.5) to Γ. The least direct gap is 3.07 eV, at Γ. Other k-points, in another valley or along a flat band, lie so near an edge in energy that whether the gap is direct is too close to tell. Taken at face value, the valence band is 0.02 eV lower at the zone-boundary point k = (0, 0.5, 0) than at the zone-boundary point k = (0, 0.5, −0.5). Here k is in the reciprocal axes of the conventional cell.", "In HSE06, G₀W₀'s two edge states lie 2.50 eV apart. With bare exact exchange in place of HSE06's exchange and correlation they would lie 8.3 eV apart, so screening takes back 5.3 eV. The quasiparticles' weights Z are 0.78 at the top and 0.82 at the bottom.", "Convergence: 6 k-points, with the screening and the empty bands cut off at 100 eV, give an unconverged 3.03 eV. Extrapolating the mesh, from 2 and 6 points, changes that by −0.01 eV. Extrapolating the basis, by runs with harder PAW files and cutoffs of up to 260 eV on a coarser mesh, from r²SCAN, and by a remainder that is fitted to higher cutoffs in small cells, changes it by +0.03 eV. The numerical error is about ±0.06 eV, mostly from the basis."], "on_the_method": {"caveats": ["The numerical error is about ±0.06 eV, mostly from the basis."], "uncertainty_of_the_calculation": {"band gap": "0.06 eV"}}}, "run_times": {"this_calculation": ["G₀W₀@HSE06 quasiparticle energies with their ground state (38 atoms, 2 k-points, 2,390 bands, 100 eV screening cutoff): 2.2 min on 16 vCPUs (AMD EPYC).", "G₀W₀@HSE06 quasiparticle energies with their ground state (38 atoms, 6 k-points, 2,390 bands, 100 eV screening cutoff): 2.1 min on 60 vCPUs (AMD EPYC).", "G₀W₀@r²SCAN quasiparticle energies with their ground state, 2 runs (38 atoms, 2 k-points): 74 s (2,390 bands, 100 eV screening cutoff) and 1.9 min (2,563 bands, 105 eV screening cutoff) on 16 vCPUs.", "G₀W₀@r²SCAN quasiparticle energies with their ground state, 2 runs (38 atoms, 2 k-points): 73 s (4,824 bands, 165 eV screening cutoff) and 12 min (9,315 bands, 260 eV screening cutoff) on 60 vCPUs (AMD EPYC).", "r²SCAN+rVV10 single point with band energies (38 atoms, 12 k-points, bands at 2 k-points): 11 s on 16 vCPUs (AMD EPYC).", "r²SCAN single point, 2 runs (38 atoms): 30 s (12 k-points) and 31 s (54 k-points) on 16 vCPUs.", "r²SCAN single point with band energies, 2 runs (38 atoms, 12 k-points): 30 s (bands at 29 k-points) and 68 s (bands at 74 k-points) on 16 vCPUs (AMD EPYC).", "r²SCAN+SOC single point with band energies (38 atoms, 12 k-points, with a search for the band edges over many further k-points): 3.4 min on 16 vCPUs (Intel Xeon).", "Together these used 18 vCPU-hours."]}}